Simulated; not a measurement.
{"formula": "Ba2GeSi3O10", "space_group": "P2_1", "property": "elastic stiffness", "method": {"name": "r²SCAN, from the stresses under strains of about 1% with the atoms relaxed, at 0 K", "program": "dft", "known_error": "In our tests of r²SCAN on semiconductors and insulators without moments, the bulk modulus was typically 6% from the measured one (167 crystals), and the shear modulus 4%, mostly too high (57)."}, "notes": ["The constants are the independent ones, in Voigt's notation, with x along a and y in the plane of a and b.", "The first three moduli are a polycrystal's, as Hill's means of Reuss's and Voigt's bounds, and they give the sound speeds and the Debye temperature. The hydrostatic bulk modulus is a single crystal's, in the limit of zero pressure. The minimum conductivity is Cahill's estimate of what vibrations alone would carry in the same solid fully disordered, at high temperature, and isn't the crystal's.", "An elastically stable crystal can still have unstable vibrations.", "The remaining notes are on the crystal's structure and ground state.", "The gap in r²SCAN is typically 20 to 30% too narrow, by our tests."], "structure": {"cell": {"a": 4.652, "b": 13.674, "c": 7.772, "beta": 90.14}, "sites": [["Ba", "2a", 0.0354, 0, 0.0022], ["Ba", "2a", 0.4606, 0.9133, 0.4984], ["Ge", "2a", 0.3893, 0.6405, 0.2963], ["Si", "2a", 0.1136, 0.277, 0.8048], ["Si", "2a", 0.1163, 0.2742, 0.204], ["Si", "2a", 0.3828, 0.641, 0.7064], ["O", "2a", 0.0064, 0.8693, 0.7071], ["O", "2a", 0.0238, 0.8714, 0.2782], ["O", "2a", 0.0751, 0.6759, 0.1862], ["O", "2a", 0.0935, 0.6781, 0.8073], ["O", "2a", 0.2105, 0.2987, 0.0046], ["O", "2a", 0.2808, 0.6159, 0.5088], ["O", "2a", 0.407, 0.237, 0.3045], ["O", "2a", 0.4041, 0.248, 0.6961], ["O", "2a", 0.4826, 0.0355, 0.7904], ["O", "2a", 0.493, 0.0454, 0.2066]], "relaxed_in": "r²SCAN", "starting_structure": "a calculated one from the Materials Project"}, "values": {"bulk_modulus_GPa": 54.9, "shear_modulus_GPa": 33.3, "young_modulus_GPa": 83.0, "poisson_ratio": 0.25, "elastically_stable": true, "elastic_constants_GPa": {"C11": 78.2, "C12": 38.5, "C13": 21.2, "C22": 99.7, "C23": 35.5, "C33": 137, "C44": 34.1, "C55": 33.1, "C66": 30.3, "C15": -0.4, "C25": -0.4, "C35": -2.0, "C46": -0.2}, "density_g_per_cm3": 3.97, "hydrostatic_bulk_modulus_GPa": 53.7, "bulk_modulus_bounds_GPa": [53.7, 56.2], "shear_modulus_bounds_GPa": [32.4, 34.2], "universal_anisotropy_index": 0.33, "bulk_over_shear_modulus": 1.65, "young_moduli_along_x_y_z_GPa": [62.9, 76.0, 124], "linear_compressibilities_along_x_y_z_per_TPa": [9.15, 4.85, 4.62], "longitudinal_sound_speed_km_per_s": 5.0, "transverse_sound_speed_km_per_s": 2.89, "mean_sound_speed_km_per_s": 3.21, "debye_temperature_K": 384, "minimum_lattice_thermal_conductivity_W_per_m_K": 0.97}, "ground_state": {"method": "r²SCAN", "program": "dft", "energy_above_hull_meV_per_atom": 17, "magnetic_order": "none"}, "run_times": {"this_property": ["r²SCAN relaxation in a fixed cell for the elastic constants, 2 runs (32 atoms, 48 k-points): 6 s (6 steps) and 6 s (7 steps) on one H100 GPU.", "r²SCAN relaxation in a fixed cell for the elastic constants, 4 runs (32 atoms, 48 k-points): from 98 s (3 steps) to 4.5 min (6 steps) on 4 vCPUs (Intel Xeon), summing to 13 min.", "r²SCAN relaxation in a fixed cell for the elastic constants, 3 runs (32 atoms, 48 k-points): from 56 s (6 steps) to 98 s (7 steps) on 16 vCPUs, summing to 3.5 min.", "Together these used 1.8 vCPU-hours and 12 s of an H100."]}}